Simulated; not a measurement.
{"formula": "YAuAl4", "space_group": "Cmcm", "property": "Mössbauer parameters", "of": {"nucleus": "197Au"}, "method": {"name": "r²SCAN", "program": "dft", "known_error": "Those of linear gold(I) were 11 to 38% too small, and those of square-planar gold(III) up to 1.9 mm/s off, most of all where the measured one is near zero."}, "notes": ["Spin–orbit coupling is left out, which can move the gradients at and beside Au. In our tests it moved some heavy elements' by next to nothing, and Bi's in Bi₂Se₃ by over half.", "The line was fitted to shifts from −1.47 to +2.45 mm/s, so one outside that range may be further off."], "values": {"sites": {"Au": {"isomer_shift_mm_per_s": null, "quadrupole_splitting_mm_per_s": 0.77, "Vzz_1e21_V_per_m2": 7.18, "asymmetry": 0.17, "Vzz_axis": "along c"}}}, "structure": {"cell": {"a": 4.185, "b": 15.737, "c": 6.826}, "sites": [["Y", "4c", 0, 0.3872, 0.25], ["Au", "4c", 0, 0.7313, 0.25], ["Al", "4a", 0, 0, 0], ["Al", "4c", 0, 0.571, 0.25], ["Al", "8f", 0, 0.1758, 0.0538]], "relaxed_in": "r²SCAN", "starting_structure": "a calculated one from the Alexandria database"}, "ground_state": {"method": "r²SCAN", "program": "dft", "energy_above_hull_meV_per_atom": 72, "magnetic_order": "none"}, "notes_on_the_results": {"notes": ["The parameters are for atoms at rest. Velocities are for the γ ray of 77.3 keV. The splitting has the sign of eQVzz, for the ground level's tabulated quadrupole moment Q of +547 mb (Stone, IAEA, INDC(NDS)-0833, 2021).", "At Au the isomer shift comes out as +5.20 mm/s.", "At Au, a coarser mesh of k-points changes the quadrupole splitting by 0.05 mm/s.", "By Löwdin's projections in the DFT code, Au's d orbitals hold 9.50 electrons, and dxy + dx²−y² − (dxz + dyz)/2 − dz² is −0.01, with z along the axis of Vzz. These counts move charge from anions to cations, so they compare only between sites with like neighbours, and to about 0.03 electron. A positive imbalance makes Vzz more positive, but uneven p orbitals, which aren't counted, often outweigh it.", "The isomer shift is against a source in Pt, from the density at the nucleus by a straight line that is fitted to the measured shifts of 12 sites. It misses those by nearly a fifth of their range, so the shift isn't given as a value."]}, "run_times": {"this_property": ["r²SCAN single point with electric field gradients (12 atoms, 800 k-points): 79 s on 4 vCPUs (Intel Xeon).", "r²SCAN single point with electric field gradients on a coarser k-mesh as a check (12 atoms, 384 k-points): 30 s on 4 vCPUs (Intel Xeon).", "r²SCAN single point (12 atoms, 384 k-points): 19 s on 4 vCPUs (Intel Xeon).", "Together these used 8.5 vCPU-minutes."]}}